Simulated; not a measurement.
{"material": "amorphous SiO₂/largely crystalline HfO₂ with an oxide layer of P, at 3.6×10¹⁴ cations/cm²", "family": "thinner and thicker dipole layers between amorphous silica and largely crystalline hafnia", "design": {"dopant": "P", "codopant": null, "share": 50, "cations": 4}, "added_cations_1e14_per_cm2": {"P": 3.63}, "method": "Learned potentials made this structure. NEP89 quenched the two films, and PET-MAD relaxed them, and then, with every mass set to 25 u, melted the middle of the stack at 5000 K, held it at 3200 K for 4.5 ps, cooled it to 1400 K in 9 ps and then to 100 K, and relaxed it. r²SCAN at 500 eV (PAW, Γ point, dipole correction) then relaxed it for up to 12 steps, towards 0.12 eV/Å. Atoms tagged 0 stayed where the potentials put them, and those tagged 2 moved as one body. The undoped stacks' and crystalline oxides' values were calculated beforehand in the DFT code, with the same PAW files. A threshold shift is the vacuum step of a blank, which is the same stack with a layer of HfO₂, less this stack's. In trials with P alone, at eight cations a cell, no chain of bonds joined the silica to the hafnia in 3 of 16 cells. The shift of such a cell is that of two separate faces with the oxide between them, and not of a bonded gate stack. The blank's layer has as many cations as this one. What HSE06 adds to the blank is taken from a blank with eight. No cell was tested for whether bonds still join the silica to the hafnia.", "check_against_measurements": "At this dose the method failed its check. With La, Al and Y, mean shifts from the blank were 0.165 V off, where predicting no shift gives 0.166, though the three came out in the measured order. From the stack with no layer, which wasn't the check's zero, they were 0.05 V off. The measured values were interpolated or scaled from other doses, and the other elements and quantities are unchecked at this one. No measured shift was compared for P.", "limits": "There is no silicon channel, gate metal or fixed charge, and the layer was put at the interface by hand. The potentials have no explicit long-range electrostatics. PET-MAD's energies favour large dipoles more than r²SCAN's do, so it probably exaggerates differences between layers. The slab's free faces can set its gap. The melt's height is fixed by an assumed volume for each oxide, which the added thickness mostly repeats.", "note": "This is one small glass. Its step scatters from glass to glass by 0.6 to 1.2 V, depending on the layer, so only the mean of many is a prediction. A state's shares are as the DFT code divides it among the atoms, and another division would give other shares.", "zero_of_the_shifts": "The blank only adds HfO₂ to HfO₂, which should shift nothing, yet its vacuum step lies 0.21 ± 0.05 V from that of the stack with no layer, for an unknown cause. So the zero of these shifts is unsure by about that much, and those from the blank were mostly more negative than the measured ones.", "threshold_shift_of_all_cells_V": {"mean": -0.43, "standard_error": 0.091, "cells": 123, "mean_from_the_stack_with_no_layer": -0.207}, "r2SCAN": {"vacuum_step_hafnia_less_silica_eV": -0.409, "slab_gap_eV": 4.277, "highest_filled_state_shares": {"O": 0.95, "Si": 0.0, "Hf": 0.05, "P": 0.0}, "lowest_empty_state_shares": {"O": 0.67, "Si": 0.26, "Hf": 0.01, "P": 0.07}, "threshold_shift_V": -1.907, "largest_force_left_eV_per_angstrom": 0.071, "dopants": {"P": {"effective_coordination_number": 3.71, "oxygen_bond_angstrom": 1.535, "share_of_its_oxygens_on_Si": 0.27, "share_of_its_oxygens_on_Hf": 0.53}}, "Si_O_Si_bridges": 46, "oxygens_on_one_Si": 4, "O_O_bonds": 0}, "structure_from_the_learned_potentials": {"cell_angstrom": [10.5, 10.5, 29.0], "elements": "O O Si O Si O O O O O Si Si O O O O O O O Si O O Si O O O O O Si O O O O Si O Si O Si O O Si O O O Si O O O Si O Si Si Si Si Si O O O O O O O O O Si Si Si Si O Si O Si Hf O O O Hf Hf O O O O O O Hf Hf O O O O O O O O O O O O O O O Hf Hf O O Hf Hf O O Hf Hf O O O Hf O O Hf Hf Hf O Hf O O O O O Hf O O Hf Hf O Hf O O O O Hf Hf O O Hf Hf P O O O O P P O O O P O O O", "tags": "00010011011110000011101100110101000001010110010010111111110011111000000011221221212122212111122122222211211112222122112211212112221121111212111211111111111111", "positions_angstrom": [[3.497, 2.172, 6.531], [4.709, 10.22, 8.858], [0.591, 2.062, 8.892], [7.351, 2.542, 9.534], [2.102, 1.363, 6.541], [1.678, 7.81, 5.433], [0.665, 2.023, 10.516], [3.512, 3.711, 12.375], [9.574, 1.588, 8.549], [8.748, 1.01, 10.918], [6.847, 4.0, 9.974], [9.395, 4.968, 11.514], [5.641, 3.996, 11.049], [1.025, 2.388, 5.875], [9.637, 4.157, 6.624], [4.038, 8.484, 6.085], [7.383, 0.137, 8.5], [5.687, 0.768, 6.691], [5.061, 7.764, 10.781], [4.427, 4.859, 11.707], [10.323, 5.758, 10.413], [10.448, 8.305, 9.166], [4.65, 1.012, 9.901], [7.995, 4.776, 10.776], [1.365, 6.654, 7.813], [8.922, 6.267, 8.244], [8.52, 7.624, 10.644], [2.363, 7.814, 10.08], [2.509, 8.99, 6.191], [10.084, 0.91, 12.963], [2.26, 10.498, 5.666], [3.37, 1.538, 10.77], [4.19, 7.248, 8.461], [8.236, 1.189, 9.368], [9.948, 6.637, 5.898], [6.011, 10.142, 7.832], [7.526, 5.428, 6.204], [3.815, 7.103, 9.986], [5.747, 3.474, 6.605], [4.863, 9.052, 12.92], [4.978, 2.168, 7.145], [9.178, 6.085, 12.698], [9.753, 3.456, 12.072], [4.911, 2.234, 8.788], [9.001, 5.64, 6.752], [6.992, 7.644, 12.75], [5.216, 6.1, 6.565], [1.629, 1.094, 8.089], [9.941, 1.916, 11.567], [0.963, 3.523, 8.252], [5.418, 7.615, 12.356], [9.561, 6.975, 9.552], [5.352, 0.104, 12.713], [3.267, 2.117, 12.318], [8.502, 7.505, 12.258], [3.636, 5.576, 10.488], [4.871, 6.098, 12.712], [1.333, 3.827, 17.283], [6.573, 4.87, 8.658], [2.074, 9.091, 7.743], [9.345, 8.785, 12.983], [5.686, 0.516, 11.136], [0.838, 1.432, 15.577], [1.84, 1.857, 13.044], [0.99, 1.023, 14.103], [6.244, 4.941, 7.051], [4.938, 7.596, 7.093], [1.471, 7.997, 8.739], [6.199, 8.6, 7.365], [1.042, 6.544, 6.214], [1.518, 5.007, 5.93], [0.704, 3.779, 6.65], [9.822, 9.254, 19.389], [4.576, 2.597, 19.609], [6.369, 6.5, 21.752], [9.869, 3.977, 21.562], [6.287, 3.751, 19.406], [8.119, 5.385, 22.044], [8.115, 9.264, 23.498], [8.146, 10.469, 19.889], [6.369, 3.976, 21.56], [8.15, 5.185, 19.932], [2.869, 6.5, 21.754], [6.436, 9.059, 15.471], [4.618, 5.386, 22.044], [1.117, 0.138, 22.03], [8.122, 6.825, 23.564], [8.05, 2.645, 19.698], [9.868, 1.257, 21.744], [3.476, 9.935, 17.718], [9.544, 2.612, 17.674], [7.777, 0.71, 15.946], [4.518, 5.133, 19.878], [4.616, 9.265, 23.502], [4.619, 6.824, 23.567], [1.158, 5.138, 19.752], [6.366, 9.228, 21.548], [4.617, 4.011, 23.513], [9.869, 6.503, 21.742], [4.616, 1.569, 23.559], [9.869, 9.231, 21.546], [6.369, 7.975, 23.135], [4.606, 6.412, 18.265], [4.643, 10.435, 19.918], [2.869, 9.226, 21.548], [8.139, 6.431, 18.233], [9.745, 3.777, 19.402], [2.81, 1.943, 17.981], [6.342, 2.449, 17.824], [1.118, 5.385, 22.043], [9.869, 7.973, 23.129], [1.119, 4.012, 23.515], [1.118, 1.569, 23.561], [3.498, 4.7, 17.604], [2.869, 7.974, 23.135], [2.868, 1.252, 21.743], [8.093, 7.954, 19.544], [4.661, 1.074, 18.035], [9.869, 2.719, 23.142], [6.368, 2.718, 23.14], [1.866, 5.854, 16.125], [0.792, 1.64, 17.628], [8.117, 4.011, 23.516], [9.651, 5.199, 17.883], [2.867, 3.976, 21.559], [4.747, 7.849, 19.707], [9.888, 0.127, 17.933], [4.617, 0.136, 22.028], [1.114, 6.824, 23.564], [6.368, 1.252, 21.746], [8.011, 1.272, 18.118], [2.79, 3.534, 19.358], [8.118, 1.569, 23.563], [3.04, 9.07, 19.371], [1.193, 9.938, 19.826], [6.228, 7.883, 17.777], [10.234, 7.682, 18.188], [1.117, 9.264, 23.501], [0.986, 6.163, 17.968], [8.118, 0.139, 22.029], [6.434, 10.415, 18.046], [5.116, 6.896, 15.947], [6.376, 9.107, 19.503], [2.868, 2.718, 23.138], [6.371, 7.68, 16.219], [4.252, 1.18, 13.181], [0.625, 9.662, 11.342], [6.592, 0.312, 13.782], [2.638, 7.264, 18.452], [0.031, 9.721, 12.662], [6.489, 0.187, 15.375], [3.004, 3.653, 15.258], [0.972, 9.839, 13.907], [6.394, 5.335, 18.092], [2.466, 4.439, 16.361], [5.198, 0.758, 15.879], [7.741, 7.014, 16.147], [0.92, 2.532, 19.561]]}, "structure_after_r2SCAN": {"cell_angstrom": [10.5, 10.5, 29.0], "elements": "O O Si O Si O O O O O Si Si O O O O O O O Si O O Si O O O O O Si O O O O Si O Si O Si O O Si O O O Si O O O Si O Si Si Si Si Si O O O O O O O O O Si Si Si Si O Si O Si Hf O O O Hf Hf O O O O O O Hf Hf O O O O O O O O O O O O O O O Hf Hf O O Hf Hf O O Hf Hf O O O Hf O O Hf Hf Hf O Hf O O O O O Hf O O Hf Hf O Hf O O O O Hf Hf O O Hf Hf P O O O O P P O O O P O O O", "tags": "00010011011110000011101100110101000001010110010010111111110011111000000011221221212122212111122122222211211112222122112211212112221121111212111211111111111111", "positions_angstrom": [[3.497, 2.172, 6.531], [4.709, 10.22, 8.858], [0.591, 2.062, 8.892], [7.354, 2.545, 9.523], [2.102, 1.363, 6.541], [1.678, 7.81, 5.433], [0.674, 2.014, 10.507], [3.485, 3.712, 12.283], [9.574, 1.588, 8.549], [8.758, 1.014, 10.916], [6.864, 4.004, 9.978], [9.427, 4.96, 11.51], [5.66, 4.028, 11.05], [1.025, 2.388, 5.875], [9.637, 4.157, 6.624], [4.038, 8.484, 6.085], [7.383, 0.137, 8.5], [5.687, 0.768, 6.691], [5.043, 7.79, 10.797], [4.423, 4.874, 11.688], [10.344, 5.762, 10.402], [10.448, 8.305, 9.166], [4.662, 1.01, 9.886], [8.035, 4.762, 10.756], [1.365, 6.654, 7.813], [8.922, 6.267, 8.244], [8.517, 7.611, 10.638], [2.363, 7.824, 10.076], [2.509, 8.99, 6.191], [10.115, 0.899, 12.959], [2.26, 10.498, 5.666], [3.381, 1.5, 10.749], [4.19, 7.248, 8.461], [8.236, 1.189, 9.368], [9.948, 6.637, 5.898], [6.011, 10.142, 7.832], [7.526, 5.428, 6.204], [3.817, 7.118, 9.989], [5.747, 3.474, 6.605], [4.927, 9.104, 12.919], [4.978, 2.168, 7.145], [9.2, 6.078, 12.688], [9.792, 3.455, 12.064], [4.911, 2.234, 8.788], [9.001, 5.64, 6.752], [6.99, 7.601, 12.729], [5.216, 6.1, 6.565], [1.629, 1.094, 8.089], [9.955, 1.912, 11.566], [0.963, 3.523, 8.252], [5.409, 7.628, 12.374], [9.566, 6.971, 9.555], [5.442, 0.143, 12.655], [3.316, 2.115, 12.281], [8.502, 7.482, 12.253], [3.645, 5.585, 10.457], [4.832, 6.117, 12.701], [1.645, 3.872, 17.029], [6.573, 4.87, 8.658], [2.074, 9.091, 7.743], [9.342, 8.771, 12.961], [5.733, 0.53, 11.071], [1.093, 1.384, 15.496], [1.884, 1.789, 12.948], [1.077, 0.954, 14.031], [6.244, 4.941, 7.051], [4.938, 7.596, 7.093], [1.471, 7.997, 8.739], [6.199, 8.6, 7.365], [1.042, 6.544, 6.214], [1.518, 5.007, 5.93], [0.704, 3.779, 6.65], [10.139, 9.342, 19.141], [4.926, 2.708, 19.379], [6.702, 6.624, 21.489], [10.202, 4.101, 21.299], [6.623, 3.86, 19.153], [8.451, 5.509, 21.781], [8.447, 9.388, 23.234], [8.471, 10.572, 19.633], [6.701, 4.1, 21.297], [8.482, 5.3, 19.661], [3.201, 6.623, 21.49], [6.824, 9.167, 15.258], [4.95, 5.51, 21.781], [1.45, 0.261, 21.766], [8.454, 6.949, 23.301], [8.378, 2.755, 19.451], [10.2, 1.38, 21.481], [3.767, 10.051, 17.461], [9.916, 2.672, 17.481], [8.097, 0.847, 15.663], [4.834, 5.244, 19.604], [4.948, 9.389, 23.238], [4.951, 6.948, 23.304], [1.491, 5.261, 19.48], [6.698, 9.352, 21.285], [4.949, 4.135, 23.25], [10.201, 6.626, 21.479], [4.949, 1.693, 23.295], [10.201, 9.355, 21.283], [6.702, 8.098, 22.871], [4.924, 6.518, 18.007], [4.97, 10.534, 19.646], [3.201, 9.35, 21.284], [8.476, 6.532, 17.976], [10.081, 3.889, 19.151], [3.155, 2.057, 17.778], [6.671, 2.555, 17.578], [1.45, 5.509, 21.78], [10.201, 8.097, 22.866], [1.452, 4.135, 23.252], [1.45, 1.692, 23.297], [3.782, 4.821, 17.348], [3.201, 8.098, 22.872], [3.2, 1.376, 21.479], [8.416, 8.053, 19.287], [4.988, 1.18, 17.807], [10.201, 2.842, 22.879], [6.7, 2.842, 22.877], [2.147, 5.896, 15.827], [1.145, 1.657, 17.534], [8.449, 4.135, 23.253], [9.978, 5.295, 17.612], [3.199, 4.099, 21.296], [5.072, 7.953, 19.431], [10.164, 0.177, 17.677], [4.949, 0.26, 21.765], [1.446, 6.948, 23.301], [6.7, 1.376, 21.483], [8.344, 1.378, 17.881], [3.138, 3.653, 19.136], [8.45, 1.693, 23.299], [3.358, 9.173, 19.105], [1.52, 10.114, 19.519], [6.575, 7.966, 17.51], [10.568, 7.767, 17.954], [1.449, 9.388, 23.237], [1.319, 6.259, 17.69], [8.45, 0.263, 21.766], [6.773, 10.509, 17.787], [5.445, 7.037, 15.643], [6.707, 9.205, 19.244], [3.2, 2.842, 22.875], [6.716, 7.769, 15.96], [4.361, 1.236, 13.135], [0.558, 9.668, 11.27], [6.789, 0.383, 13.562], [2.961, 7.377, 18.171], [0.02, 9.698, 12.611], [6.801, 0.282, 15.16], [3.336, 3.698, 15.034], [1.012, 9.782, 13.814], [6.717, 5.439, 17.836], [2.761, 4.492, 16.112], [5.51, 0.835, 15.677], [8.07, 7.084, 15.861], [1.263, 2.655, 19.372]]}, "run_times": ["melt and quench of 2 cells with the learned potential PET-MAD, 64 runs (158 atoms): 2,179 to 6,415 s each on 4 vCPUs (AMD EPYC, Intel Xeon).", "r²SCAN relaxation, 128 runs (158 atoms): 103 to 735 s each on 16 vCPUs (AMD EPYC, Intel Xeon).", "HSE06 single point, 4 runs (158 atoms): 361 to 470 s each on 16 vCPUs (AMD EPYC)."]}